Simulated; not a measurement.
{"reaction": "[Hf(OH)₂(H₂O)₆]²⁺ + Cl⁻ + H⁺ ⇌ [HfCl(OH)(H₂O)₆]²⁺ + H₂O", "what": "Exchange of hydroxide, oxide or water for Cl⁻, and a proton, to give Hf(IV) with 1 × chloride, at a net charge of +2", "ligand": {"name": "chloride", "as_a_neutral_molecule": "HCl", "SMILES_without_its_movable_protons,_and_with_its_donors_numbered": "[Cl-:1]"}, "about": "An equilibrium in water at 25 °C and infinite dilution, of the sort that decides what wet etches, cleans and polishes dissolve and keep in solution. A complex here has one central atom, and is given in its lowest form found, with whatever number of bound waters that has. Ions and ligands are crossed to fill series, so many of these species would really precipitate, polymerise or react further, or form too slowly to be seen, and none of that is considered.", "series": ["Exchange of hydroxide, oxide or water for Cl⁻, and a proton, to give M(IV) with 1 × chloride, at a net charge of +2", "Exchange of hydroxide, oxide or water for L, with a charge of −1, and a proton, to give Hf(IV) with 1 × L, at a net charge of +2", "Exchange of hydroxide, oxide or water for Cl⁻, and a proton, to give Hf(IV) with n × chloride, at a net charge of +2", "Exchange of hydroxide, oxide or water for Cl⁻, and a proton, to give Hf(IV) with 1 × chloride, at a net charge of q"], "method": {"solvent": "There are two models of the water, both inside a continuum. The fuller one gives each solute 12 explicit outer waters, beyond any that are bound to its centre. The other has no outer waters. The continuum has no hydrogen bonds, and hydrates small or highly charged ions too weakly, so without outer waters a reaction that neutralises charge is often too favourable by many powers of ten.", "structures": "The learned potential OrbMol-v2, with a cheap continuum and corrections from DFT, searched the number of bound waters, the donors, the protons' places, the shape and the conformation. The lowest forms were then relaxed in B3LYP-D4 by PySCF, in C-PCM water with SMD's radii, with def2-SVP on H to F, def2-TZVP on heavier atoms (less the main groups' f functions), and diffuse functions on N, chalcogens and halogens. They were ranked by their free energy in ωB97M-V, the main method, less 8 kJ/mol for each bound water, which is our estimate of its gain from outer waters. The lowest was given outer waters, as were any close second and any likely form with one or two more bound waters, which may last only among outer ones. The lowest of those was then taken, by that method and the potential's vibrations, or by DFT's own where those were in doubt. It's used in every method. The model with no outer waters uses the form from which that cluster was begun, which needn't be its own lowest. Except under its clusters, a species is described below as it is with no outer waters.", "outer_waters": "The learned potential searched about 250 arrangements of the outer waters on that form, and B3LYP-D4 relaxed the whole of the likeliest cluster in which the solute keeps its protons and ligands. Its vibrations are from one-sided differences of DFT's forces, less the potential's estimate of their anharmonic error. A solute X has the chemical potential of X(H₂O)₁₂, less that of (H₂O)₁₂ at a twelfth of the liquid's concentration. One minimum so stands for the liquid's many arrangements. Bound waters may come off as it relaxes, which leaves more than 12 outer ones, and those further ones are subtracted at water's own chemical potential. The solute's conformation isn't searched again among the waters, so it may keep an inner hydrogen bond that they would really open. A free ligand, or an ion with only water's ligands, usually has the mean of two or three independent searches. Any CCSD(T) value with outer waters is ωB97M-V's, plus what CCSD(T) changes in the reaction without them, in which each proton is for this counted as H₃O⁺ less H₂O. There is none if a species has another form among the waters.", "free_energies": "All methods share the terms for nuclear motion: a rigid rotor with B3LYP-D4's unscaled harmonic vibrations, from differences of its forces, with Grimme's free-rotor entropy for modes under about 100 cm⁻¹. Small imaginary wavenumbers, which waters' nearly free turns often give, count as real. The terms include the spin's multiplicity and the symmetry number, which for a complex and its clusters is that of its donors on the nearest ideal polyhedron, halved if it's chiral and its ligand isn't. A linear complex has the whole molecule's, if that is larger. Other forms, conformers and orbital degeneracy aren't counted. Solutes are at 1 mol/L, and water is the pure liquid.", "stand_ins": "So it searched again, with a closed-shell element standing in for the centre, for the outer waters of [Hf(OH)₂(H₂O)₆]²⁺, and for the outer waters of [HfCl(OH)(H₂O)₆]²⁺. DFT relaxed both results with the real element, and the second was taken if it was clearly lower or a new form.", "energies": "Final energies are single points by PySCF, in the def2-TZVPD basis with density fitting, in SMD's continuum of water at 25 °C, with SMD18's radii for Br and I and at least 2 Å for each metal. Elements past Kr have def2's scalar-relativistic core potentials, and there is no other relativity, no spin–orbit coupling and no counterpoise correction. The second continuum is C-PCM, with 1.2 times the van der Waals radii (1.32 Å for H, and at least 2.4 Å for metals) and no surface tensions. The values in a vacuum are on the same structures. There most ions with two or more negative charges don't bind their last electrons, which only the basis holds in. CCSD(T) is a composite estimate of its basis limit in a vacuum, with ωB97M-V's solvation energy added: Hartree–Fock in quadruple zeta, MP2's correlation extrapolated from triple and quadruple zeta (both by PySCF), and Psi4's DLPNO-CCSD(T) less its local MP2 in triple zeta, with its normal cut-offs, but for a tight one on pairs and looser ones on triples. The bases are jun-cc-pV(n+d)Z for H, B to F and Al to Cl, cc-pwCVnZ for the d block, and aug-cc-pwCVnZ less its highest diffuse shell for the heavier p block, with core potentials from Cu on. The d block's outer cores and the heavier p block's d shells are correlated, and other cores are frozen. On 14 small reactions of ours, the local approximation was 0.014 eV (0.6% of their mean size) from canonical CCSD(T) on average, and at most 0.04 eV (3%), and bound every complex a little too weakly.", "water": "With outer waters, a water molecule's chemical potential is the step from (H₂O)₁₂ to (H₂O)₁₃, by the means of about 16 searches of each. Without them, it's that of one molecule in the continuum, at 55.34 mol/L.", "protons": "With outer waters, the proton's chemical potential is calculated, as the step from (H₂O)₁₂ to H⁺(H₂O)₁₂. Without them it isn't calculated: its hydration free energy is −1112.5 kJ/mol, which Tissandier and colleagues derived from measurements (as given by Kelly, Cramer and Truhlar, J. Phys. Chem. B 111, 408).", "properties": "Charges, spins and Wiberg's bond orders are of ωB97M-V's orbitals in SMD, in intrinsic atomic orbitals that are built on the free atoms' Hartree–Fock orbitals. The frontier levels are that calculation's too, where the lowest empty one is often a diffuse state, and the dipole is about the centre of mass.", "tests": "Of 464 species that were searched again with twice the starts, 13 came out over 14 kJ/mol lower with outer waters, which is 2.5 powers of ten in a constant, and 13 as much higher. The largest fall was 25 kJ/mol. Of 925 searches of outer waters on ions that had several, 1 ended over 25 kJ/mol above their middle one, or the lower of two. Such a stray is left out, but wouldn't be noticed in a complex with a ligand, which nearly always has only one. In 189 reactions with no outer waters, ωB97M-V/def2-QZVPPD was 2.9 kJ/mol from the main method on average (4.2% of their free energies' mean size). In 189 reactions with no outer waters, ωB97M-V by Psi4 was 0.9 kJ/mol from the main method on average (1.3% of their free energies' mean size).", "runs": "The runs below include those on rival forms, whose warnings needn't apply to the forms that are used."}, "results": [{"model": "with 12 outer waters", "equation": "[Hf(OH)₂(H₂O)₆]²⁺ + Cl⁻ + H⁺ ⇌ [HfCl(OH)(H₂O)₆]²⁺ + H₂O", "known_error": "We found too few measured constants of this sort to check it. As a rough guide, this is the check of our binding constants. Against 553 binding constants that were measured, or follow from measured constants, ωB97M-V's values with 12 outer waters were 2.5 powers of ten off on average (50% of their mean size), with a mean error of +1.8.", "scatter": "Independent searches of one solute's outer waters scatter by about 6 kJ/mol, which here is a standard deviation of about 1.4 in the value.", "log₁₀ K of exchange": {"ωB97M-V": -0.8, "PBE0-D3(BJ)": -2.2, "r²SCAN-D4": -3.1, "CCSD(T)": 0.4}, "agreement": "The 4 methods differ in sign, and span 3.5. They share the structures and the model of the water, whose errors aren't in that spread."}, {"model": "with no outer waters", "equation": "[Hf(OH)₂(H₂O)₆]²⁺ + Cl⁻ + H⁺ ⇌ [HfCl(OH)(H₂O)₆]²⁺ + H₂O", "known_error": "We found too few measured constants of this sort to check it. As a rough guide, this is the check of our binding constants. Against 553 binding constants that were measured, or follow from measured constants, ωB97M-V's values with no outer waters were 9.3 powers of ten off on average (185% of their mean size), with a mean error of +9.3.", "log₁₀ K of exchange": {"ωB97M-V": 5.0, "PBE0-D3(BJ)": 8.2, "r²SCAN-D4": 6.6, "LC-ωPBE-D3(BJ)": 8.6, "CCSD(T)": 7.9}, "agreement": "The 5 methods agree in sign, and span 3.6, or 72% of ωB97M-V's value. They share the structures and the model of the water, whose errors aren't in that spread.", "in_another_continuum": {"ωB97M-V in C-PCM": 1.6}}], "free_energy's_parts_kJ_per_mol": {"ωB97M-V energy in a vacuum": -1422.4, "ωB97M-V SMD solvation": 239.3, "the protons' cited hydration": 1112.5, "B3LYP-D4 nuclear motion, with spin and symmetry": 42.0, "total with no outer waters": -28.5, "ωB97M-V change to the model with outer waters": 33.2, "total with 12 outer waters": 4.6}, "species": [{"species": "[Hf(OH)₂(H₂O)₆]²⁺", "spin": "singlet", "coordination_number": 8, "shape": "dodecahedral", "bonds_to_the_centre": [{"donor": "OH", "B3LYP-D4_lengths_Å": [2.014, 2.015], "ωB97M-V_bond_orders": [0.83, 0.83]}, {"donor": "H₂O", "B3LYP-D4_lengths_Å": [2.299, 2.301, 2.313, 2.314, 2.368, 2.37], "ωB97M-V_bond_orders": [0.34, 0.34, 0.34, 0.34, 0.3, 0.3]}], "ωB97M-V_charges_e": {"Hf": 1.75, "H₂O, on average": 0.2, "OH, on average": -0.47}, "most_positive_proton": {"on": "O", "ωB97M-V_charge_e": 0.444, "B3LYP-D4_bond_length_Å": 0.971}, "ωB97M-V_levels_eV": {"highest filled": -10.858, "lowest empty": 0.367}, "ωB97M-V_dipole_D": 13.22, "ωB97M-V_SMD_solvation_energy_kJ_per_mol": -984.5, "CCSD_T1_diagnostic": 0.013, "B3LYP-D4_zero_point_energy_kJ_per_mol": 460.3, "symmetry_number": 1.0, "searched": {"relaxations by the learned potential": 264, "constitutions ranked by DFT": 10, "forms that DFT began to relax": 6}, "other_forms": [{"form": "[Hf(OH)₂(H₂O)₅]²⁺", "spin": "singlet", "shape": "pentagonal bipyramidal", "donors": {"H₂O": 5, "OH": 2}, "free_energy_above_it_with_no_outer_waters_kJ_per_mol": {"ωB97M-V": -10.1, "PBE0-D3(BJ)": -17.0, "r²SCAN-D4": -9.5, "LC-ωPBE-D3(BJ)": -16.7}}, {"form": "[Hf(OH)₂(H₂O)₄]²⁺", "spin": "singlet", "shape": "octahedral", "donors": {"OH": 2, "H₂O": 4}, "free_energy_above_it_with_no_outer_waters_kJ_per_mol": {"ωB97M-V": -8.2, "PBE0-D3(BJ)": -18.9, "r²SCAN-D4": -3.6, "LC-ωPBE-D3(BJ)": -21.2}}], "forms_compared_with_outer_waters": {"about": "Each is from its own search, and as DFT left it. Their free energies are by ωB97M-V and the learned potential's vibrations, and are unsure by about 10 kJ/mol. ", "forms": [{"form": "[Hf(OH)₂(H₂O)₆]²⁺", "spin": "singlet", "shape": "dodecahedral", "donors": {"H₂O": 6, "OH": 2}, "free_energy_kJ_per_mol": 0}, {"form": "[Hf(OH)₂(H₂O)₅]²⁺", "spin": "singlet", "shape": "capped trigonal prismatic", "donors": {"H₂O": 5, "OH": 2}, "free_energy_kJ_per_mol": 2}]}, "its_clusters_with_outer_waters": [{"hydrogen_bonds_given_to_the_outer_waters": 8, "hydrogen_bonds_taken_from_them": 2, "ωB97M-V_charge_on_them_e": 0.48, "B3LYP-D4_bonds_to_the_centre_Å": {"OH": [2.056, 2.064], "H₂O": [2.227, 2.276, 2.305, 2.316, 2.347, 2.364]}, "ωB97M-V_chemical_potential_less_that_with_no_outer_waters_kJ_per_mol": -42.9}, {"hydrogen_bonds_given_to_the_outer_waters": 10, "hydrogen_bonds_taken_from_them": 3, "ωB97M-V_charge_on_them_e": 0.54, "B3LYP-D4_bonds_to_the_centre_Å": {"OH": [2.065, 2.069], "H₂O": [2.242, 2.246, 2.3, 2.319, 2.34, 2.371]}, "ωB97M-V_chemical_potential_less_that_with_no_outer_waters_kJ_per_mol": -46.0}]}, {"species": "Cl⁻", "spin": "singlet", "ωB97M-V_most_negative_donor's_charge_e": -1.0, "ωB97M-V_levels_eV": {"highest filled": -8.9, "lowest empty": 2.17}, "ωB97M-V_dipole_D": 0.0, "ωB97M-V_SMD_solvation_energy_kJ_per_mol": -269.7, "CCSD_T1_diagnostic": 0.0066, "B3LYP-D4_zero_point_energy_kJ_per_mol": 0.0, "symmetry_number": 1, "its_clusters_with_outer_waters": [{"hydrogen_bonds_given_to_the_outer_waters": 0, "hydrogen_bonds_taken_from_them": 4, "ωB97M-V_charge_on_them_e": -0.25, "ωB97M-V_chemical_potential_less_that_with_no_outer_waters_kJ_per_mol": -32.2}, {"hydrogen_bonds_given_to_the_outer_waters": 0, "hydrogen_bonds_taken_from_them": 4, "ωB97M-V_charge_on_them_e": -0.27, "ωB97M-V_chemical_potential_less_that_with_no_outer_waters_kJ_per_mol": -30.5}, {"hydrogen_bonds_given_to_the_outer_waters": 0, "hydrogen_bonds_taken_from_them": 4, "ωB97M-V_charge_on_them_e": -0.26, "ωB97M-V_chemical_potential_less_that_with_no_outer_waters_kJ_per_mol": -31.9}]}, {"species": "[HfCl(OH)(H₂O)₆]²⁺", "spin": "singlet", "coordination_number": 8, "shape": "dodecahedral", "bonds_to_the_centre": [{"donor": "Cl", "B3LYP-D4_lengths_Å": [2.512], "ωB97M-V_bond_orders": [0.73]}, {"donor": "OH", "B3LYP-D4_lengths_Å": [1.985], "ωB97M-V_bond_orders": [0.91]}, {"donor": "H₂O", "B3LYP-D4_lengths_Å": [2.267, 2.278, 2.29, 2.305, 2.318, 2.365], "ωB97M-V_bond_orders": [0.37, 0.36, 0.36, 0.34, 0.35, 0.31]}], "ωB97M-V_charges_e": {"Hf": 1.66, "Cl": -0.51, "H₂O, on average": 0.21, "OH": -0.42}, "most_positive_proton": {"on": "O", "ωB97M-V_charge_e": 0.448, "B3LYP-D4_bond_length_Å": 0.972}, "ωB97M-V_levels_eV": {"highest filled": -10.715, "lowest empty": 0.337}, "ωB97M-V_dipole_D": 15.74, "ωB97M-V_SMD_solvation_energy_kJ_per_mol": -984.1, "CCSD_T1_diagnostic": 0.0127, "B3LYP-D4_zero_point_energy_kJ_per_mol": 429.1, "symmetry_number": 0.5, "searched": {"relaxations by the learned potential": 264, "constitutions ranked by DFT": 11, "forms that DFT began to relax": 7}, "other_forms": [{"form": "[HfCl(OH)(H₂O)₅]²⁺", "spin": "singlet", "shape": "pentagonal bipyramidal", "donors": {"Cl": 1, "H₂O": 5, "OH": 1}, "free_energy_above_it_with_no_outer_waters_kJ_per_mol": {"ωB97M-V": -3.5, "PBE0-D3(BJ)": -9.9, "r²SCAN-D4": -2.0, "LC-ωPBE-D3(BJ)": -10.4}}, {"form": "[HfCl(OH)(H₂O)₄]²⁺", "spin": "singlet", "shape": "octahedral", "donors": {"Cl": 1, "H₂O": 4, "OH": 1}, "free_energy_above_it_with_no_outer_waters_kJ_per_mol": {"ωB97M-V": 8.5, "PBE0-D3(BJ)": -3.0, "r²SCAN-D4": 10.8, "LC-ωPBE-D3(BJ)": -3.8}}], "B3LYP-D4_harmonic_wavenumbers_cm⁻¹": "58 98 111 124 137 147 153 170 176 183 192 202 208 217 227 236 237 249 266 274 283 286 293 305 319 334 349 353 360 375 384 432 434 557 590 608 622 628 637 680 703 1541 1550 1573 1577 1582 1610 3732 3733 3734 3735 3737 3740 3811 3812 3812 3814 3818 3818 3819", "B3LYP-D4_atoms_Å": "Hf 0.000 0.000 0.000; Cl 1.823 0.696 1.582; O -0.986 1.740 1.261; O -2.238 0.062 -0.353; O 0.213 -1.974 -0.009; O 1.974 -0.121 -1.209; O -0.877 -0.790 1.962; O -0.406 -0.426 -2.228; O 0.210 1.938 -1.179; H -1.695 2.273 0.861; H -0.404 2.360 1.731; H -2.625 -0.483 -1.059; H -2.850 0.020 0.401; H 0.686 -2.433 -0.717; H 1.930 -0.678 -2.004; H 2.782 -0.370 -0.731; H -1.508 -0.229 2.443; H -1.243 -1.689 1.936; H -0.769 -1.300 -2.452; H -0.881 0.225 -2.771; H 0.935 2.035 -1.819; H 0.077 2.803 -0.758", "forms_compared_with_outer_waters": {"about": "Each is from its own search, and as DFT left it. Their free energies are by ωB97M-V and the learned potential's vibrations, and are unsure by about 10 kJ/mol. ", "forms": [{"form": "[HfCl(OH)(H₂O)₆]²⁺", "spin": "singlet", "shape": "dodecahedral", "donors": {"Cl": 1, "H₂O": 6, "OH": 1}, "free_energy_kJ_per_mol": 0}, {"form": "[HfCl(OH)(H₂O)₅]²⁺", "spin": "singlet", "shape": "pentagonal bipyramidal", "donors": {"Cl": 1, "H₂O": 5, "OH": 1}, "free_energy_kJ_per_mol": 2}]}, "its_clusters_with_outer_waters": [{"hydrogen_bonds_given_to_the_outer_waters": 12, "hydrogen_bonds_taken_from_them": 3, "ωB97M-V_charge_on_them_e": 0.68, "B3LYP-D4_bonds_to_the_centre_Å": {"Cl": [2.566], "OH": [2.058], "H₂O": [2.206, 2.25, 2.267, 2.293, 2.324, 2.353]}, "ωB97M-V_chemical_potential_less_that_with_no_outer_waters_kJ_per_mol": -44.8}], "the_first_cluster's_B3LYP-D4_atoms_Å": "Hf 0.000 0.000 0.000; Cl 1.956 0.464 1.595; O -1.034 1.371 1.481; O -2.256 -0.349 -0.219; O 0.341 -1.996 -0.370; O 1.969 0.075 -1.286; O -0.628 -1.144 1.923; O -0.499 -0.073 -2.193; O 0.188 2.061 -0.763; H -1.789 1.932 1.158; H -0.462 1.991 2.007; H -2.392 -1.226 -0.663; H -2.759 -0.410 0.643; H 0.895 -2.221 -1.142; H 2.038 -0.671 -1.931; H 2.766 0.036 -0.732; H -1.547 -0.977 2.226; H -0.473 -2.118 1.959; H -0.625 -0.910 -2.701; H -0.980 0.639 -2.685; H 0.491 2.313 -1.679; H -0.126 2.893 -0.321; O 0.433 3.287 2.701; H 1.341 2.994 2.527; H 0.205 3.875 1.948; O 0.170 -3.750 1.641; H -0.526 -4.398 1.451; H 0.326 -3.278 0.782; O 0.707 2.901 -3.229; H 1.335 2.369 -3.741; H -0.182 2.615 -3.535; O -2.078 -2.865 -1.246; H -1.179 -2.744 -0.844; H -2.484 -3.618 -0.790; O -3.059 3.021 0.781; H -3.652 2.741 1.512; H -3.421 2.627 -0.046; O -3.641 1.676 -1.544; H -3.218 0.878 -1.149; H -4.551 1.415 -1.753; O -3.346 -0.556 2.203; H -4.007 -1.248 2.351; H -3.750 0.287 2.523; O -4.410 1.885 2.937; H -5.379 1.916 2.990; H -4.102 2.221 3.794; O -0.694 4.334 0.394; H -1.635 4.083 0.540; H -0.700 5.144 -0.138; O 1.835 -2.177 -2.814; H 1.002 -2.380 -3.293; H 2.466 -2.878 -3.030; O -0.801 -2.386 -3.608; H -1.297 -2.333 -4.439; H -1.407 -2.783 -2.942; O -1.838 1.846 -3.577; H -2.211 1.520 -4.409; H -2.594 1.896 -2.939"}], "run_times": ["a search by a learned potential (OrbMol-v2, with a cheap continuum), with single points by B3LYP-D4 in C-PCM water in PySCF, 3 runs (3 to 25 atoms): 18 to 254 s each on 8 vCPUs (AMD EPYC).", "relaxation of the likeliest forms by B3LYP-D4 in C-PCM water, in PySCF, 3 runs (16 to 25 atoms): 86 to 755 s each on 8 vCPUs (AMD EPYC).", "a search by a learned potential (OrbMol-v2, with a cheap continuum), with single points and forces by B3LYP-D4 in C-PCM water in PySCF, 2 runs (25 to 26 atoms): 287 to 330 s each on 8 vCPUs (AMD EPYC).", "relaxation of the likeliest forms by B3LYP-D4 in C-PCM water, in PySCF (3 atoms): 17 s on 4 vCPUs (AMD EPYC).", "vibrations by B3LYP-D4 in C-PCM water, in PySCF (3 atoms): 5 s on 4 vCPUs (AMD EPYC).", "def2-TZVPD single points in PySCF, in four functionals in SMD water, and in ωB97M-V also in C-PCM and a vacuum, 10 runs (1 to 23 atoms): 9 to 694 s each on 4 vCPUs (AMD EPYC).", "vibrations by B3LYP-D4 in C-PCM water, in PySCF, 6 runs (16 to 23 atoms): 251 to 710 s each on 16 vCPUs (AMD EPYC, Intel Xeon).", "a search of outer waters by a learned potential (OrbMol-v2, with a cheap continuum), 9 runs (37 to 59 atoms): 419 to 1,418 s each on 32 vCPUs (AMD EPYC, Intel Xeon).", "relaxation with outer waters by B3LYP-D4 in C-PCM water, in PySCF, 15 runs (37 to 59 atoms): 310 to 1,274 s each on 16 vCPUs (AMD EPYC, Intel Xeon).", "a search of outer waters by a learned potential (OrbMol-v2, with a cheap continuum), with a closed-shell stand-in for the centre, 6 runs (55 to 59 atoms): 792 to 1,821 s each on 32 vCPUs (AMD EPYC, Intel Xeon).", "def2-TZVPD single points in PySCF, in three functionals in SMD water, 3 runs (55 to 56 atoms): 1,369 to 1,495 s each on 16 vCPUs (AMD EPYC, Intel Xeon).", "def2-TZVPD single points in PySCF, in three functionals in SMD water, 3 runs (58 to 59 atoms): 766 to 1,282 s each on 32 vCPUs (AMD EPYC, Intel Xeon).", "vibrations with outer waters by B3LYP-D4 in C-PCM water, in PySCF, 12 runs (37 to 59 atoms): 642 to 2,739 s each on 32 vCPUs (AMD EPYC, Intel Xeon).", "single point by B3LYP-D4 in C-PCM water, in PySCF (1 atoms): 11 s on 4 vCPUs (AMD EPYC).", "def2-TZVPD single points in PySCF, in three functionals in SMD water, 3 runs (37 atoms): 535 to 639 s each on 8 vCPUs (AMD EPYC, Intel Xeon)."]}